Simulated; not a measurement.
{"formula": "PdSi3P2", "space_group": "P1", "property": "refractive index and optical absorption", "method": {"name": "r²SCAN by independent particles, moved to HSE06's gap, without excitons, local fields, phonons or spin–orbit coupling", "program": "dft", "known_error": "In our tests on 54 crystals with direct gaps over 1.2 eV, it missed the refractive index measured below the gap by 3% on average, while Abbe numbers were about a quarter too high, and absorption near the edge was often only half the measured."}, "notes": ["The onsets share the error of HSE06's gap. In our tests on nine compounds of Pd, Pt or Ir without moments, none an oxide, fluoride or chloride, HSE06 missed the measured gap by 0.3 eV on average, either way.", "Coordinates of k are in the reciprocal axes of the conventional cell."], "caution": "The crystal's structure or ground state is in some doubt; see the notes after the results.", "structure": {"cell": {"a": 4.85, "b": 5.545, "c": 8.098, "alpha": 91.87, "beta": 93.23, "gamma": 108.1}, "sites": [["Pd", "1a", 0, 0, 0], ["Pd", "1a", 0.1436, 0.2787, 0.4409], ["Si", "1a", 0.2051, 0.736, 0.8371], ["Si", "1a", 0.32, 0.0296, 0.2464], ["Si", "1a", 0.4994, 0.3067, 0.6749], ["Si", "1a", 0.7111, 0.6155, 0.111], ["Si", "1a", 0.8085, 0.2443, 0.1962], ["Si", "1a", 0.8124, 0.8882, 0.5132], ["P", "1a", 0.3404, 0.4058, 0.921], ["P", "1a", 0.4399, 0.6766, 0.3257], ["P", "1a", 0.6425, 0.9798, 0.7578], ["P", "1a", 0.9401, 0.5543, 0.6038]], "relaxed_in": "r²SCAN", "starting_structure": "a calculated one from the Alexandria database"}, "values": {"refractive_index_at_long_wavelengths": 4.36, "electronic_permittivity": 19.0, "refractive_index_at_589_nm": 4.83, "refractive_index_at_589_nm_by_polarisation": {"at 33° from c": 4.46, "at 24° from a": 4.83, "at 27° from b": 5.26}, "birefringence_at_long_wavelengths": 0.346, "birefringence_at_589_nm": 0.801, "abbe_number": null, "onset_of_direct_absorption_at_1_per_μm_eV": 1.08, "onset_above_band_gap_eV": 0.72, "onset_of_direct_absorption_at_10_per_μm_eV": 1.44, "direct_absorption_at_589_nm_per_μm": 41, "efficiency_of_an_ideal_solar_cell_0.5_μm_thick_by_direct_absorption_percent": 4.5}, "ground_state": {"method": "r²SCAN", "program": "dft", "energy_above_hull_meV_per_atom": 7, "magnetic_order": "none"}, "notes_on_the_results": {"notes": ["Every transition is moved up by 0.25 eV, which makes the least direct gap 1.04 eV, as in HSE06. The band gap in HSE06 is 0.35 eV, and without phonons nothing is absorbed between the two.", "The transition across r²SCAN's least direct gap, at a point near k = (0.29, 0.07, −0.51), is allowed: its Kane energy 2|p|²/m is 1.50 eV, as a mean over polarisations.", "Some polarisation reaches 1 per μm at 1.04 eV, and at 1.22 eV all of them do, a spread of 0.18 eV. The first polarisation lies at 38° from b and the last at 29° from a, 82° apart.", "Up to 8 eV, the mean ε₂, smoothed, has a peak of 21 at 2.7 eV.", "Light of 589 nm lies above the direct gap, so the index there is the real part of a complex one, which we haven't tested and which can change fast with the wavelength. The mean index doesn't rise from 656 nm to 486, where it is 4.98 and 4.65, so it has no Abbe number.", "Sunlight (AM1.5G) offers 67.7 mA/cm² above the band gap of 0.35 eV, of which a film 500 nm thick on a mirror, with no reflection at its front, absorbs 44.6 by direct transitions. With only the radiative loss of a perfect absorber with that gap, a film's efficiency would be 4.5%. With so indirect a gap a real film also absorbs with a phonon's help, as silicon does, and could be far more efficient.", "The remaining notes are on the crystal's structure and ground state.", "In r²SCAN, a gap as narrow as this crystal's is often half the real one, or less."]}, "run_times": {"this_property": ["HSE06 single point with band energies (12 atoms, 90 k-points, bands at 12 k-points): 66 s on 16 vCPUs (AMD EPYC).", "r²SCAN single point with independent-particle optics, 2 runs (12 atoms, 192 k-points): 20 s (1 k-point for the optics, 27 empty bands) and 2.2 min (52 empty bands) on 16 vCPUs (AMD EPYC).", "Together these used 59 vCPU-minutes."]}}